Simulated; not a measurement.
{"formula": "BaNiIrO6", "space_group": "P312", "property": "magnetic ground state among collinear orders", "method": {"name": "r²SCAN+U (U = 2.4 eV on Ni)", "program": "dft", "known_error": "On oxides and halides with a U in our tests, it told rightly whether a magnet has a net moment or is an antiferromagnet in 158 of 184, missed measured ordered moments by 0.3 μB on average, and gave an order to 10 of 11 that really have none. Its competing phases and elements may have used one too. Put on one zero, their energies agreed within 0.13 meV per atom in nine of ten, but about one magnetic run in fifty ended in another state."}, "notes": ["The moments are spins alone, and a site's is that within a sphere whose radius is about 0.4 of its atom's shortest bond. That holds only a third to three quarters of a 4d or 5d ion's spin.", "The values with spin–orbit coupling rest on a further run, with no atom moved and the spins started along c. All the others leave it out.", "The magnetic orders were compared without spin–orbit coupling, which is strong on Ir, and can change which is lowest.", "The nearest spins form triangles, whose three spins can't all be opposed. So a non-collinear order, which this search leaves out, may be lower."], "caution": "Some of these results are doubtful; see the notes after them.", "structure": {"cell": {"a": 5.035, "c": 5.815}, "sites": [["Ba", "1a", 0, 0, 0], ["Ni", "1d", "1/3", "2/3", 0.5], ["Ir", "1f", "2/3", "1/3", 0.5], ["O", "6l", 0.3713, -0.0082, 0.6799]], "relaxed_in": "r²SCAN+U (U = 2.4 eV on Ni)", "starting_structure": "a calculated one from the Alexandria database"}, "values": {"magnetic_order": "antiferromagnetic", "kind_of_order_is_decided_in_this_method": true, "net_moment_μB_per_formula_unit": 0.0, "site_moments_μB": {"Ir": [1.05, -1.05], "O": [0.2, -0.2]}, "with_spin_orbit": {"sizes_of_spin_moments_μB": {"Ir": 0.95, "O": 0.18}}, "without_it_on_the_same_k_points": {"sizes_of_spin_moments_μB": {"Ir": 1.05, "O": 0.2}}, "list_of_orders": [{"order": "the ground state's order (spins opposed in 2/3 of the Ir–Ir pairs at 5.04 Å and half at 5.81 Å)", "energy_meV_per_magnetic_atom": -8.2}, {"order": "spins opposed in 2/3 of the Ir–Ir pairs at 5.04 Å and none at 5.81 Å", "energy_meV_per_magnetic_atom": -7.7}, {"order": "spins opposed in none of the Ir–Ir pairs at 5.04 Å and all at 5.81 Å", "energy_meV_per_magnetic_atom": -7.2}, {"order": "spins opposed in 2/3 of the Ir–Ir pairs at 5.04 Å and all at 5.81 Å", "energy_meV_per_magnetic_atom": -6.4}, {"order": "parallel spins", "energy_meV_per_magnetic_atom": 0}]}, "ground_state": {"method": "r²SCAN+U", "program": "dft", "energy_above_hull_meV_per_atom": 64}, "notes_on_the_results": {"notes": ["By their coarse meshes of k-points, the list's energies can be several meV off.", "Spins are opposed in 2/3 of the Ir–Ir pairs at 5.03 Å and in half at 5.81 Å.", "This is the lowest state found from six collinear starts. The list's distances and energies, per Ir, are from rougher runs with fewer k-points, on the structure relaxed from parallel spins. With the two compared states relaxed and with the full k-points, this state lies 8.9 meV per Ir below parallel spins. The list leaves out the state without moments, which lies at +379.", "In its magnetic order, a distortion shifts atoms by up to 0.01 Å, which is averaged out in the structure that is given.", "The crystal has moments on Ir, which has no U, and in our tests on such compounds the gap in r²SCAN+U was typically a third of HSE06's."]}}